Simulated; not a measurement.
{"formula": "TmTe", "space_group": "Fm-3m", "property": "relaxed structure and ground state", "method": {"name": "r²SCAN+rVV10", "program": "dft", "in_general": "The crystal is relaxed with density functional theory in a plane-wave PAW code, using r²SCAN+rVV10, with spin. That is r²SCAN, a meta-GGA functional, with the nonlocal rVV10 term for dispersion forces. DFT starts from a learned potential's guess (PET-MAD or PET-OMat) where that lies near the starting structure, and from the starting structure too where the guess goes far. A few collinear magnetic orders are tried wherever a moment survives, and the relaxation keeps the starting symmetry unless such an order lowers it. All this is at 0 K, for perfectly ordered crystals, without zero-point energy, spin–orbit coupling or a Hubbard U.", "caveats": ["The formation energy may be measured from another state of elemental Tm than the real one, which is trivalent (Temmerman et al., arXiv:cond-mat/0610263). With 4f in the valence, our tests mostly made that metal partly or wholly divalent.", "The ground state's runs didn't search the filling of the open d or f shell, so a state of lower energy, perhaps with a gap, may have been missed.", "Its ground states have the 4f electrons of Tm in the valence, without multiplets, so a moment is a spin moment alone. The real Tm²⁺ ion also has a larger orbital moment."]}, "notes": ["The formation energy may be measured from another state of elemental Tm than the real one, which is trivalent (Temmerman et al., arXiv:cond-mat/0610263). With 4f in the valence, our tests mostly made that metal partly or wholly divalent."], "values": {"volume_Å3_per_atom": 29.89, "density_g_per_cm3": 8.24, "formation_energy_eV_per_atom": -1.77, "band_gap_eV": 0.0, "magnetic_order": "antiferromagnetic", "net_spin_moment_μB_per_formula_unit": 0.0, "largest_atomic_spin_moment_μB": 1.26}, "structure": {"cell": {"a": 6.207}, "sites": [["Tm", "4a", 0, 0, 0], ["Te", "4b", 0.5, 0.5, 0.5]], "relaxed_in": "r²SCAN+rVV10", "starting_structure": "a measured one from the Crystallography Open Database", "before_relaxation": {"space_group": "Fm-3m", "cell": {"a": 6.338}, "sites": [["Tm", "4a", 0, 0, 0], ["Te", "4b", 0.5, 0.5, 0.5]]}}, "measured": ["Measured at an unlisted temperature: a = 6.338 Å (Abdusalyamova et al., Journal of Alloys and Compounds 205, 107, 1994; COD 1539394). The relaxed volume is 6.1% smaller."], "notes_on_the_results": {"notes": ["Relaxed TmTe: space group Fm-3m, 2 atoms in the primitive cell, 29.89 Å³ per atom, 8.24 g/cm³", "Neighbours: Tm has 6 Te at 3.10 Å [TmTe₆ octahedron]. Te has 6 Tm at 3.10 Å.", "DFT ends in this structure both from the starting structure and from a learned potential's guess.", "Formation energy: −1.770 eV per atom, from hcp Tm (space group P6_3/mmc, antiferromagnetic in r²SCAN+rVV10) and trigonal Te (space group P3_121).", "Tm's 4f electrons are in the valence, without spin–orbit coupling or multiplets, so its moment is a spin moment alone. The real Tm²⁺ ion also has a larger orbital moment.", "Magnetism: undecided, since the lowest states are too close to rank with confidence. One has a net moment of 1.2 μB per formula unit, and the results here are for another, which is antiferromagnetic, with no net moment. Spins are opposed in 2/3 of the Tm–Tm pairs at 4.39 Å and in none at 6.21 Å. The spins form alternating (100) layers, 3.1 Å apart. The pairs that Te bridges at over 140° are Tm–Te–Tm at 6.21 Å (180°), all parallel. The moments within atomic spheres, whose radii are about 0.4 of each atom's shortest bond and so grow with it, are Tm ±1.26 μB.", "This is the lowest state found from 16 collinear starts. On one structure close to the final one, rougher runs with fewer k-points give the states these energies in meV per Tm, by the share of Tm–Tm pairs that are opposed: this order (2/3 at 4.39 Å and none at 6.21 Å), −0.1; half at 4.39 Å and all at 6.21 Å, −0.1; parallel, 0. With each relaxed and with the full k-points, this state lies 0.5 meV per Tm below parallel spins.", "The starting symmetry leaves electrons in a partly filled degenerate level, so strains that split it were tried too, and led to this state. Parallel spins weren't found with the same distortion, so the small difference between the two may hold more than a coupling of the spins, and isn't counted as one.", "Band gap (r²SCAN+rVV10): none, so it is a metal. The density of states at the Fermi level, averaged over about 0.1 eV, is 1.78 per eV per atom."]}, "run_times": {"this_calculation": ["The learned potential PET-OMat, first guess at the structure, which DFT may not use (2 atoms): 6 s on 4 vCPUs (AMD EPYC).", "r²SCAN+rVV10 single point, 17 runs: from 13 s (2 atoms, 1,024 k-points, light settings) to 97 s (8 atoms, 256 k-points, spin-polarised, light settings) on 4 vCPUs (Intel Xeon), summing to 10 min.", "r²SCAN+rVV10 single point, 5 runs (spin-polarised): from 41 s (8 atoms, 1,024 k-points) to 6.8 min (4 atoms, 2,048 k-points) on 16 vCPUs, summing to 13 min.", "r²SCAN+rVV10 relaxation, 2 runs (2 atoms, spin-polarised): 34 s (8×8×8 k-mesh, 4 steps) and 3.4 min (12×12×12 k-mesh, 6 steps) on 4 vCPUs (Intel Xeon).", "r²SCAN+rVV10 relaxation, 5 runs (spin-polarised): from 21 s (2 atoms, 16×16×16 k-mesh, 4 steps) to 4.7 min (4 atoms, 1,800 k-points, 5 steps) on 16 vCPUs (Intel Xeon), summing to 11 min.", "r²SCAN+rVV10 relaxation, with its SCF unconverged (4 atoms, 300 k-points, spin-polarised, 3 steps): 5.2 min on 16 vCPUs (Intel Xeon).", "r²SCAN+rVV10 single point with band energies, 2 runs (4 atoms, 2,048 k-points, bands at 448 k-points, spin-polarised): 3.8 to 6.3 min each on 16 vCPUs (AMD EPYC).", "Together these used 11 vCPU-hours."]}}